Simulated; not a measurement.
{"formula": "Sr3Fe2TiO9", "space_group": "P-3m1", "property": "plasma frequency and Fermi velocity", "method": {"name": "r²SCAN+U (U = 2.5 eV on Fe and 1.4 eV on Ti)", "program": "The DFT code and BoltzTraP2 26.3.1", "known_error": "In our tests on 28 metals, its plasma frequencies missed the measured ones by 13% in the median and were mostly too high, most of all in the magnets Fe and FeSn, at 1.7 and 2.6 times the measured."}, "notes": ["BoltzTraP2 interpolated the bands from 394 irreducible k-points. The sums over the Fermi surface are at 300 K, without spin–orbit coupling. The plasma frequency is Drude's, unscreened. All electrons are taken to have one mean free path λ, which isn't calculated. Correlations that make electrons heavier are left out.", "These figures depend on the U, and this method can leave a real Mott insulator metallic.", "These are the figures of the magnetic order that is given, and can change much with that order.", "The remaining notes are on the crystal's structure and ground state.", "r²SCAN+U can choose the wrong magnetic order, or give one to a crystal that really has none."], "caution": "Some of these results are doubtful; see the notes after them.", "structure": {"cell": {"a": 5.475, "c": 6.697}, "sites": [["Sr", "1a", 0, 0, 0], ["Sr", "2d", "1/3", "2/3", 0.3313], ["Fe", "2d", "1/3", "2/3", 0.8332], ["Ti", "1b", 0, 0, 0.5], ["O", "3e", 0.5, 0, 0], ["O", "6i", 0.1674, 0.8326, 0.6681]], "relaxed_in": "r²SCAN+U (U = 2.5 eV on Fe and 1.4 eV on Ti)", "starting_structure": "a calculated one from the Alexandria database"}, "values": {"plasma_frequency_eV": 1.37, "rms_fermi_velocity_1e5_m_per_s": 3.32, "resistivity_times_mean_free_path_1e-16_ohm_m2": 100, "lowest_plasma_frequency_eV": 1.28, "highest_plasma_frequency_eV": 1.41, "resistivity_times_mean_free_path_along_best_axis_1e-16_ohm_m2": 94.6, "resistivity_times_mean_free_path_along_worst_axis_1e-16_ohm_m2": 113, "spin_polarisation_of_current_percent": 98}, "ground_state": {"method": "r²SCAN+U", "program": "dft", "energy_above_hull_meV_per_atom": 14, "magnetic_order": "ferromagnetic"}, "notes_on_the_results": {"notes": ["The plasma frequency is 1.41 eV in the ab plane and 1.28 along c, with a root mean square of 1.37.", "The resistivity times λ is 94.6 × 10⁻¹⁶ Ω m² in the ab plane and 113 along c, with a harmonic mean of 100.", "The mean plasma frequency is 1.36 eV for the majority spin and 0.12 eV for the minority spin, which add in squares. In these sums the two spins have 0.07 and 0.01 states per eV and atom, with root-mean-square velocities of 3.51 and 0.89 × 10⁵ m/s. With one relaxation time, the current's spin polarisation is 98%, in favour of the majority spin.", "In this method it has few carriers, whose number rests on a slight overlap of the bands, so these figures are only rough.", "The remaining notes are on the crystal's structure and ground state.", "The Fe ions lie on a symmetry axis and, by a rough count from the net moment, may have their d level partly filled, and no run started from a Jahn–Teller distortion that alternates from ion to ion. So r²SCAN+U could have missed a gap that needs such a distortion, or an order of the orbitals or charges.", "The crystal comes out as a metal with its U, which suits insulators: a U favours moments, and an order of charges or orbitals that would open a gap can be missed."]}, "run_times": {"this_property": ["r²SCAN+U single point with band energies, 5 runs (15 atoms, 486 k-points, spin-polarised): from 18 s (bands at 60 k-points) to 35 s (bands at 320 k-points) on 16 vCPUs (AMD EPYC), summing to 2.4 min.", "BoltzTraP2, band interpolation and Boltzmann transport, 3 runs (15 atoms, 9 bands): from 4 s (60 irreducible k-points) to 5 s (394 irreducible k-points) on 4 vCPUs (AMD EPYC), summing to 13 s.", "Together these used 38 vCPU-minutes."]}}